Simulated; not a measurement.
{"formula": "GeS", "space_group": "Pnma", "property": "relaxed structure and ground state", "method": {"name": "vdW-DF-cx", "program": "VASP 6.6.1", "in_general": "The crystal is relaxed with density functional theory in VASP, a plane-wave PAW code, using vdW-DF-cx, a nonlocal van der Waals functional, with spin. DFT starts from a learned potential's guess (PET-MAD or PET-OMat) where that lies near the starting structure, and from the starting structure too where the guess goes far. A few collinear magnetic orders are tried wherever a moment survives, and the relaxation keeps the starting symmetry unless such an order lowers it. All this is at 0 K, for perfectly ordered crystals, without zero-point energy, spin–orbit coupling or a Hubbard U. VASP gives the energies, forces and stresses, and our own optimiser moves the atoms and the cell, with the stress corrected for the finite cutoff."}, "values": {"volume_Å3_per_atom": 19.97, "density_g_per_cm3": 4.35, "formation_energy_eV_per_atom": -0.337, "band_gap_eV": 0.9, "least_direct_gap_eV": 1.08, "magnetic_order": "none"}, "structure": {"cell": {"a": 10.38, "b": 3.669, "c": 4.195}, "sites": [["Ge", "4c", 0.1201, 0.25, 0.1201], ["S", "4c", 0.3517, 0.25, 1.0037]], "relaxed_in": "vdW-DF-cx", "starting_structure": "a measured one from the Crystallography Open Database", "before_relaxation": {"space_group": "Pnma", "cell": {"a": 10.47, "b": 3.641, "c": 4.297}, "sites": [["Ge", "4c", 0.122, 0.25, 0.127], ["S", "4c", 0.3491, 0.25, 0.9989]]}}, "measured": ["Measured at an unlisted temperature: a = 10.470 Å, b = 3.641 Å and c = 4.297 Å (Bissert and Hesse, Acta Crystallographica B 34, 1322, 1978; COD 2107064). The relaxed volume is 2.5% smaller. In the measured cell, the relaxed fractional coordinates put every atom within 0.04 Å of its measured place."], "notes_on_the_results": {"notes": ["Relaxed GeS: space group Pnma, 8 atoms in the primitive cell, 19.97 Å³ per atom, 4.35 g/cm³", "Neighbours: Ge has 3 S (1 at 2.45 and 2 at 2.46 Å) [GeS₃ trigonal pyramid]. S has 3 Ge (1 at 2.45 and 2 at 2.46 Å). The shortest Ge–Ge distance is 3.26 Å.", "The strongest bonds, judged by their lengths, form layers, and the shortest contact between those is Ge–S at 3.20 Å.", "Formation energy: −0.337 eV per atom, from Ge (space group Fd-3m) and orthorhombic S₈ (space group Fddd).", "Magnetism: no moments survive from a start with parallel spins.", "Band gap (vdW-DF-cx): 0.90 eV, indirect, from a point near k = (0, 0, 0.31) to Γ. The least direct gap is 1.08 eV, at Γ. Here k is in the reciprocal axes of the conventional cell."]}, "run_times": {"this_calculation": ["VASP, vdW-DF-cx single point (8 atoms, 24 k-points, spin-polarised, light settings): 31 s on 16 vCPUs (AMD EPYC).", "The learned potential PET-OMat, finite-difference Hessian to precondition DFT's relaxation, 4 runs (8 atoms): 8 to 12 s each on 4 vCPUs (AMD EPYC), summing to 39 s.", "VASP, vdW-DF-cx relaxation, 4 runs (8 atoms): from 76 s (32 k-points, 4 steps) to 3.2 min (24 k-points, 10 steps) on 16 vCPUs, summing to 8.5 min.", "VASP, vdW-DF-cx single point with band energies (8 atoms, 60 k-points, bands at 134 k-points): 85 s on 16 vCPUs (Intel Xeon).", "Together these used 2.8 vCPU-hours."]}}